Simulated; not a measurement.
{"formula": "C24H26Cl2N4O12", "space_group": "P2/c", "property": "band gap under pressure", "method": {"name": "r²SCAN+rVV10, from cells of slightly less and more volume with the shape and atoms relaxed, at 0 K", "program": "dft", "known_error": "In our tests of r²SCAN on nine mostly stiff crystals without moments, the gap's dE/d ln V was on average 1.0 eV from the measured one and its dE/dP 7 meV per GPa, though a soft crystal's error per GPa can be many times that."}, "notes": ["Its molecules, chains or layers are only weakly bound to one another, so the modulus, and any slope per GPa, is rough.", "The remaining notes are on the crystal's structure and ground state.", "The gap in r²SCAN+rVV10 is typically 20 to 30% too narrow, by our tests."], "caution": "Some of these results are doubtful; see the notes after them.", "structure": {"cell": {"a": 10.129, "b": 6.307, "c": 10.966, "beta": 113.84}, "sites": [["C", "4g", 0.0193, 0.2785, 0.4095], ["C", "4g", 0.0705, 0.3823, 0.8086], ["C", "4g", 0.1138, 0.4604, 0.4081], ["C", "4g", 0.1628, 0.211, 0.823], ["C", "4g", 0.2488, 0.4739, 0.5111], ["C", "4g", 0.2951, 0.2038, 0.9298], ["H", "2a", 0, 0, 0], ["H", "4g", 0.1341, 0.0843, 0.7501], ["H", "4g", 0.2911, 0.3544, 0.5883], ["H", "4g", 0.2965, 0.2663, 0.2731], ["H", "4g", 0.3701, 0.074, 0.9467], ["H", "4g", 0.4154, 0.098, 0.2923], ["H", "4g", 0.4389, 0.3528, 0.0943], ["O", "4g", 0.0819, 0.1381, 0.499], ["O", "4g", 0.1087, 0.2741, 0.1698], ["O", "4g", 0.3959, 0.2302, 0.3296], ["N", "4g", 0.3356, 0.3623, 0.0185], ["Cl", "2f", 0.5, 0.8186, 0.25]], "relaxed_in": "r²SCAN+rVV10", "starting_structure": "a measured one from the Crystallography Open Database"}, "values": {"gap_slope_with_pressure_meV_per_GPa": -38.0, "gap_slope_with_log_volume_eV": 0.6, "least_direct_gap_slope_with_log_volume_eV": 0.55, "hydrostatic_bulk_modulus_GPa": 15.7}, "ground_state": {"method": "r²SCAN+rVV10", "program": "dft", "energy_above_hull_meV_per_atom": 183, "band_gap_eV": 2.79, "magnetic_order": "none"}, "notes_on_the_results": {"notes": ["With 2% less and more volume (steps of 0.02 in ln V), and the shape and atoms relaxed, the pressure changes by +0.34 and −0.29 GPa, which is a bulk modulus of 15.7 GPa. Each 1% of volume changes a by 0.66%, b by −0.21% and c by 0.94%, and the angles too.", "The r²SCAN+rVV10 gap changes by −11 meV when squeezed and by +13 meV when stretched, so dE/d ln V is 0.60 eV and dE/dP is −38.0 meV per GPa.", "The least direct gap changes by −9 meV when squeezed and by +13 meV when stretched, so its dE/d ln V is 0.55 eV and its dE/dP is −35.1 meV per GPa.", "A slope of under 1 eV in the volume is within the method's error, so even its sign is unsure.", "The remaining notes are on the crystal's structure and ground state.", "Its volume ends 7% smaller and its cell's c ends 6% shorter than in the measured structure from which it began. The calculation leaves out thermal and zero-point expansion."]}, "run_times": {"this_property": ["r²SCAN+rVV10 relaxation in a fixed cell, 9 runs (68 atoms, 60 k-points): from 46 s (5 steps) to 2.0 min (8 steps) on 16 vCPUs (Intel Xeon), summing to 12 min.", "r²SCAN+rVV10 single point with band energies, 3 runs (68 atoms, 18 k-points, bands at 37 k-points): 14 to 32 s each on 16 vCPUs (Intel Xeon), summing to 68 s.", "Together these used 3.5 vCPU-hours."]}}